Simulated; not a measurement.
{"formula": "K2Pt(SeO3)2", "space_group": "C2/m", "property": "relaxed structure and formation energy", "method": {"name": "r²SCAN+rVV10", "program": "dft", "known_error": "On layered crystals in our tests, it missed measured formation enthalpies by 0.08 eV per atom and volumes by 1.9% on average. Its competing phases and elements may have used any of our builds. Put on one zero, their energies agreed within 0.13 meV per atom in nine of ten, but about one magnetic run in fifty ended in another state."}, "notes": ["The values with spin–orbit coupling rest on a further run, with no atom moved. All the others leave it out.", "The hull is built from a list of measured and predicted phases of these elements, in the same method. Most of those were relaxed by a learned potential and then loosely by DFT, which in a few left the potential's cell as it was.", "In our tests the cohesive energies of 22 transition metals missed by 0.4 eV per atom on average, and a compound carries its elements' errors in proportion.", "A label such as O1 counts that element's sites, in the structure's order.", "The formation energy is relative to bcc K, fcc Pt, trigonal Se and O₂ molecules.", "Our list of phases has no other structure of this formula, so none was compared.", "In our tests on compounds of Rh, Ir, Pd, Pt or Au with oxygen or a halogen, the gap in r²SCAN+rVV10 was typically 30 to 50% narrower than HSE06's, which may itself be too wide."], "values": {"formation_energy_eV_per_atom": -1.145, "energy_above_hull_meV_per_atom": 106, "cohesive_energy_eV_per_atom": 3.91, "band_gap_eV": 2.24, "gap_is_direct": false, "least_direct_gap_eV": 2.28, "density_g_per_cm3": 4.59, "volume_Å3_per_atom": 17.32, "magnetic_order": "none", "formation_energy_with_spin_orbit_eV_per_atom": -1.142, "band_gap_with_spin_orbit_eV": 2.17, "least_direct_gap_with_spin_orbit_eV": 2.2, "dimensions_of_bonding": 2, "is_polar": false, "nearest_neighbours_Å": {"Se–O": 1.67, "Pt–O": 2.01, "K–O": 2.61}, "neighbours": {"K": "5 O (1 at 2.61, 2 at 2.73 and 2 at 2.88 Å)", "Pt": "4 O at 2.01 Å [PtO₄ square, angles 80 to 100°]", "Se": "3 O (1 at 1.67 and 2 at 1.73 Å) [SeO₃ trigonal pyramid]", "O1": "1 Se at 1.67 Å and 3 K (1 at 2.61 and 2 at 2.88 Å)", "O2": "1 Se at 1.73 Å, 1 Pt at 2.01 Å (Se–O–Pt 131°) and 1 K at 2.73 Å"}, "shortest_distances_of_other_pairs_Å": {"K–Pt": 3.47, "K–K": 3.69}, "lowest_mixture_of_other_formulas": [{"formula": "K2Se2O5", "space_group": "Pbca", "share_of_atoms": 0.584, "formation_energy_eV_per_atom": -1.407, "structure_is_from": "the Materials Project"}, {"formula": "K2SeO4", "space_group": "Pnma", "share_of_atoms": 0.182, "formation_energy_eV_per_atom": -1.596, "structure_is_from": "the Materials Project"}, {"formula": "PtO2", "space_group": "Pnnm", "share_of_atoms": 0.175, "formation_energy_eV_per_atom": -0.671, "structure_is_from": "the Materials Project"}, {"formula": "Pt5Se4", "space_group": "P2_1/c", "share_of_atoms": 0.058, "formation_energy_eV_per_atom": -0.362, "structure_is_from": "the Materials Project"}], "energy_above_that_mixture_meV_per_atom": 106}, "structure": {"cell": {"a": 11.919, "b": 5.24, "c": 7.503, "beta": 125.6}, "sites": [["K", "4i", 0.194, 0, 0.791], ["Pt", "2a", 0, 0, 0], ["Se", "4i", 0.4244, 0, 0.6581], ["O", "4i", 0.4041, 0, 0.2018], ["O", "8j", 0.1192, 0.2474, 0.2445]], "relaxed_in": "r²SCAN+rVV10", "before_relaxation": {"source": "a calculated one from the Alexandria database", "space_group": "C2/m", "cell": {"a": 12.386, "b": 5.352, "c": 7.881, "beta": 119.81}, "sites": [["K", "4i", 0.2147, 0, 0.7986], ["Pt", "2a", 0, 0, 0], ["Se", "4i", 0.4614, 0, 0.6975], ["O", "4i", 0.3813, 0, 0.1784], ["O", "8j", 0.0926, 0.2469, 0.2219]]}}, "notes_on_the_results": {"notes": ["DFT reaches this structure both by itself and after a learned potential has taken the relaxation's first steps. No distortion of lower symmetry was looked for, except any that an order of spins or orbitals brings, so the crystal may be unstable against one.", "Through its 4 O, Pt shares corners with 4 Se. Through its 3 O, Se shares corners with 2 Pt. That count leaves out K.", "The strongest bonds, judged by their lengths, form layers, and the shortest contact between those is O–O at 3.24 Å. The longer bonds between the layers, of which the shortest is K–Se at 3.83 Å, would make it count as three-dimensional if all were about 0.1 Å shorter, so calling it layered says little about how firmly the layers hold.", "No moments survive from a start with parallel spins.", "The band gap is indirect, from the zone-boundary point k = (0.5, 0.5, −0.5) to a point near k = (0.98, 0.36, −0.48). The least direct gap lies at a point near k = (1, 0.4, −0.49). Here k is in the reciprocal axes of the conventional cell."]}, "run_times": {"relaxation_and_ground_state": ["The learned potential PET-MAD, first guess at the structure, which DFT may not use (11 atoms): 12 s on 4 vCPUs (Intel Xeon).", "r²SCAN+rVV10 single point, 3 runs (11 atoms): from 6 s (36 k-points) to 17 s (45 k-points, spin-polarised) on 4 vCPUs (Intel Xeon), summing to 38 s.", "r²SCAN+rVV10 single point (11 atoms, 200 k-points): 8 s on 16 vCPUs (Intel Xeon).", "r²SCAN+rVV10 relaxation, 2 runs (11 atoms, 45 k-points): 4 s (2 steps) and 9 s (12 steps) on 16 vCPUs (Intel Xeon).", "r²SCAN+rVV10 relaxation, 2 runs (11 atoms): 13 s (36 k-points, 2 steps) and 35 s (30 k-points, 11 steps) on 4 vCPUs (Intel Xeon).", "r²SCAN+rVV10 single point with band energies, 2 runs (11 atoms, 45 k-points): 9 s (bands at 59 k-points) and 10 s (bands at 104 k-points) on 16 vCPUs (Intel Xeon).", "r²SCAN+rVV10 single point with band energies (11 atoms, 45 k-points, bands at 45 k-points): 11 s on 4 vCPUs (Intel Xeon).", "r²SCAN+rVV10+SOC single point with band energies (11 atoms, 36 k-points, bands at 14 k-points): 17 s on 16 vCPUs (Intel Xeon).", "Together these used 22 vCPU-minutes."]}}